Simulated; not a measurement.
{"formula": "Na2BaOTe", "space_group": "P4/mmm", "property": "spin–orbit splittings at the band edges", "method": {"name": "r²SCAN with spin–orbit coupling", "program": "dft", "known_error": "In our tests on 11 semiconductors with no atom heavier than tellurium, r²SCAN's split-off energies were typically 5% under the measured ones (in Carrier and Wei, arXiv:cond-mat/0403409), while its gaps are usually too narrow, and its spin splittings have had only one test against measurement (Sakano et al., arXiv:1205.3005)."}, "notes": ["The bands, and so the gap, were made self-consistent with spin–orbit coupling, with no atom moved.", "The crystal has an inversion, which with time reversal keeps every level twofold, so no band's spins are split.", "The remaining notes are on the crystal's structure and ground state.", "The gap in r²SCAN+rVV10 is typically 20 to 30% too narrow, by our tests."], "structure": {"cell": {"a": 4.9, "c": 5.147}, "sites": [["Na", "2e", 0, 0.5, 0.5], ["Ba", "1a", 0, 0, 0], ["O", "1b", 0, 0, 0.5], ["Te", "1c", 0.5, 0.5, 0]], "relaxed_in": "r²SCAN+rVV10", "starting_structure": "a calculated one from the Alexandria database"}, "values": {"r²SCAN_gap_without_the_coupling_eV": 1.72, "r²SCAN_gap_with_the_coupling_eV": 1.7, "valence_top_at": "Γ", "conduction_bottom_at": "Γ", "valence_spin_splitting_meV": 0, "valence_spin_splitting_coefficient_α_eV_Å": 0, "conduction_spin_splitting_meV": 0, "conduction_spin_splitting_coefficient_α_eV_Å": 0}, "ground_state": {"method": "r²SCAN+rVV10", "program": "dft", "energy_above_hull_meV_per_atom": 50, "magnetic_order": "none"}, "notes_on_the_results": {"notes": ["Without the coupling, neither edge is a threefold level that lies clear of the other bands, so no split-off energy is given."]}, "run_times": {"this_property": ["r²SCAN single point, 2 runs (5 atoms): 7 s (5×5×5 k-mesh) and 11 s (320 k-points) on 4 vCPUs (Intel Xeon).", "r²SCAN single point with band energies, 2 runs (5 atoms, 5×5×5 k-mesh): 6 s (bands at 8 k-points) and 7 s (bands at 68 k-points) on 4 vCPUs (Intel Xeon).", "r²SCAN+SOC single point with band energies (5 atoms, 5×5×5 k-mesh, with a search for the band edges over many further k-points): 8 s on 16 vCPUs (Intel Xeon).", "Together these used 4.2 vCPU-minutes."]}}